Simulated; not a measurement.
{"formula": "Zr3I2Br4", "space_group": "P3m1", "property": "electric field gradients and quadrupole couplings", "method": {"name": "r²SCAN+rVV10", "program": "dft", "known_error": "In our tests on 74 crystals, 83 quadrupole couplings of various elements lay typically 10% from the measured ones, and within 25% four times in five, though small ones can be far off."}, "notes": ["The gradients are for atoms at rest. Vzz is the tensor's principal value of largest size. A coupling is the size of eQVzz/h, for the isotope's tabulated quadrupole moment Q (Stone, IAEA, INDC(NDS)-0833, 2021). A site's number counts its element's sites in the structure's order.", "Spin–orbit coupling is left out, which can move the gradients at and beside I. In our tests it moved some heavy elements' by next to nothing, and Bi's in Bi₂Se₃ by over half."], "caution": "The crystal's structure or ground state is in some doubt; see the notes after the results.", "structure": {"cell": {"a": 3.628, "c": 21.727}, "sites": [["Zr", "1a", 0, 0, 0], ["Zr", "1a", 0, 0, 0.3557], ["Zr", "1b", "1/3", "2/3", 0.6688], ["I", "1b", "1/3", "2/3", 0.0926], ["I", "1b", "1/3", "2/3", 0.9074], ["Br", "1a", 0, 0, 0.5863], ["Br", "1a", 0, 0, 0.7514], ["Br", "1b", "1/3", "2/3", 0.2732], ["Br", "1b", "1/3", "2/3", 0.4382]], "relaxed_in": "r²SCAN+rVV10", "starting_structure": "a calculated one from the Alexandria database"}, "values": {"sites": {"Zr1": {"Vzz_1e21_V_per_m2": 0.82, "asymmetry": 0.0, "isotope": "91Zr", "quadrupole_coupling_size_MHz": 3.48, "highest_NQR_line_MHz": 1.04}, "Zr2": {"Vzz_1e21_V_per_m2": 1.6, "asymmetry": 0.0, "isotope": "91Zr", "quadrupole_coupling_size_MHz": 6.83, "highest_NQR_line_MHz": 2.05}, "Zr3": {"Vzz_1e21_V_per_m2": 1.56, "asymmetry": 0.0, "isotope": "91Zr", "quadrupole_coupling_size_MHz": 6.63, "highest_NQR_line_MHz": 1.99}, "I1": {"Vzz_1e21_V_per_m2": 8.99, "asymmetry": 0.0, "isotope": "127I", "quadrupole_coupling_size_MHz": 150, "highest_NQR_line_MHz": 44.9}, "I2": {"Vzz_1e21_V_per_m2": 8.81, "asymmetry": 0.0, "isotope": "127I", "quadrupole_coupling_size_MHz": 147, "highest_NQR_line_MHz": 44.0}, "Br1": {"Vzz_1e21_V_per_m2": 0.66, "asymmetry": 0.0, "Vzz_axis": "along c", "isotope": "79Br", "quadrupole_coupling_size_MHz": 4.93, "highest_NQR_line_MHz": 2.47}, "Br2": {"Vzz_1e21_V_per_m2": 0.85, "asymmetry": 0.0, "Vzz_axis": "along c", "isotope": "79Br", "quadrupole_coupling_size_MHz": 6.32, "highest_NQR_line_MHz": 3.16}, "Br3": {"Vzz_1e21_V_per_m2": 0.69, "asymmetry": 0.0, "Vzz_axis": "along c", "isotope": "79Br", "quadrupole_coupling_size_MHz": 5.16, "highest_NQR_line_MHz": 2.58}, "Br4": {"Vzz_1e21_V_per_m2": 0.68, "asymmetry": 0.0, "Vzz_axis": "along c", "isotope": "79Br", "quadrupole_coupling_size_MHz": 5.05, "highest_NQR_line_MHz": 2.52}}}, "ground_state": {"method": "r²SCAN+rVV10", "program": "dft", "energy_above_hull_meV_per_atom": 41, "magnetic_order": "none"}, "notes_on_the_results": {"notes": ["By Löwdin's projections, Br2's p orbital along the axis of Vzz holds 1.77 electrons, and the two across it 1.75 each on average; Br3's p orbital along the axis of Vzz holds 1.77 electrons, and the two across it 1.75 each on average; Br4's p orbital along the axis of Vzz holds 1.77 electrons, and the two across it 1.75 each on average. These counts move charge from anions to cations, so they compare only between sites with like neighbours, and to about 0.03 electron. In our tests an imbalance of under 0.2 electron followed the gradient poorly.", "The remaining notes are on the crystal's structure and ground state.", "At its size, the gap in r²SCAN+rVV10 is typically 20 to 40% too narrow, by our tests, and can be under half the real one."]}, "run_times": {"this_property": ["r²SCAN+rVV10 single point with electric field gradients (9 atoms, 200 k-points): 38 s on 4 vCPUs (Intel Xeon).", "r²SCAN+rVV10 single point (9 atoms, 200 k-points): 48 s on 4 vCPUs (Intel Xeon).", "Together these used 5.7 vCPU-minutes."]}}